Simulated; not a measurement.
{"material": "amorphous SiO₂/largely crystalline HfO₂ with an oxide layer of Nb", "family": "dipole layers between amorphous silica and largely crystalline hafnia", "design": {"dopant": "Nb", "codopant": null, "share": 50}, "added_cations_1e14_per_cm2": {"Nb": 7.26}, "method": "Learned potentials made this structure. NEP89 quenched the two films, and PET-MAD relaxed them, and then, with every mass set to 25 u, melted the middle of the stack at 5000 K, held it at 3200 K for 4.5 ps, cooled it to 1400 K in 9 ps and then to 100 K, and relaxed it. r²SCAN at 500 eV (PAW, Γ point, dipole correction) then relaxed it for up to 12 steps, towards 0.12 eV/Å. Atoms tagged 0 stayed where the potentials put them, and those tagged 2 moved as one body. The undoped stacks' and crystalline oxides' values were calculated beforehand in the DFT code, with the same PAW files. A threshold shift is the vacuum step of a blank, which is the same stack with a layer of HfO₂, less this stack's.", "check_against_measurements": "This method missed its check: for six elements, differences between mean shifts were 0.32 V off, where 0.25 was allowed and predicting no change gives 0.44. That supports a large change's direction, and not its size. The other quantities are unchecked. No measured shift was compared for Nb.", "limits": "There is no silicon channel, gate metal or fixed charge, and the layer was put at the interface by hand. The potentials have no explicit long-range electrostatics. PET-MAD's energies favour large dipoles more than r²SCAN's do, so it probably exaggerates differences between layers. The slab's free faces can set its gap. The melt's height is fixed by an assumed volume for each oxide, which the added thickness mostly repeats.", "note": "This is one small glass. Its step scatters from glass to glass by 0.6 to 1.2 V, depending on the layer, so only the mean of many is a prediction. A state's shares are as the DFT code divides it among the atoms, and another division would give other shares.", "zero_of_the_shifts": "The blank only adds HfO₂ to HfO₂, which should shift nothing, yet its vacuum step lies 0.26 ± 0.05 V from that of the stack with no layer, for an unknown cause. So the zero of these shifts is unsure by about that much, and those from the blank were mostly more negative than the measured ones. This layer's mean shift is negative from the blank and positive from the stack with no layer, so the calculation doesn't show which way it moves a threshold.", "threshold_shift_of_all_cells_V": {"mean": -0.194, "standard_error": 0.054, "cells": 128, "mean_from_the_stack_with_no_layer": 0.071}, "r2SCAN": {"vacuum_step_hafnia_less_silica_eV": -0.946, "slab_gap_eV": 3.055, "highest_filled_state_shares": {"O": 0.95, "Si": 0.0, "Hf": 0.03, "Nb": 0.02}, "lowest_empty_state_shares": {"O": 0.3, "Si": 0.0, "Hf": 0.04, "Nb": 0.66}, "threshold_shift_V": 0.172, "largest_force_left_eV_per_angstrom": 0.082, "dopants": {"Nb": {"effective_coordination_number": 4.66, "oxygen_bond_angstrom": 1.922, "share_of_its_oxygens_on_Si": 0.07, "share_of_its_oxygens_on_Hf": 0.57}}, "Si_O_Si_bridges": 47, "oxygens_on_one_Si": 2, "O_O_bonds": 0}, "structure_from_the_learned_potentials": {"cell_angstrom": [10.5, 10.5, 30.0], "elements": "O O O O O O Si O O O O Si O Si O O O O O O Si Si O O O Si O O Si Si O O Si O O O Si Si O O O Si O Si O Si O O O O O Si Si Si O O Si Si O Si O Si O Si O O O Si O O O Si O O O Hf O O O Hf Hf Hf O O O Hf Hf O O O O O O O O O O O Hf O O Hf O Hf O Hf O O Hf Hf O O Hf O O Hf Hf Hf O O O O O Hf Hf Hf O O O O O O Hf O O O Hf Hf O O Hf Hf O O O O Nb O Nb O O Nb O Nb O O Nb O Nb O O O O O O O O O Nb O Nb O", "tags": "1000110101101101010001000110101111010011010010111001100011011011001000101211222212112122121222211111122121122121211221122221211112122112111222121111111111111111111111111111", "positions_angstrom": [[10.297, 4.786, 12.635], [0.661, 9.747, 8.272], [6.392, 0.08, 6.008], [7.056, 6.276, 7.897], [0.732, 2.823, 11.197], [6.622, 4.497, 9.864], [3.548, 4.322, 8.519], [1.104, 0.889, 12.919], [1.014, 5.761, 5.65], [2.46, 8.523, 9.991], [4.304, 3.669, 16.663], [2.032, 4.522, 5.949], [3.78, 6.968, 11.748], [6.632, 9.395, 10.108], [0.21, 8.219, 6.154], [8.598, 2.143, 9.554], [8.786, 9.761, 6.997], [3.654, 5.354, 9.738], [6.623, 9.384, 8.422], [3.448, 2.837, 9.167], [7.683, 5.137, 8.828], [3.603, 8.48, 11.18], [4.848, 4.446, 7.55], [6.923, 8.059, 6.072], [3.56, 4.6, 5.297], [10.258, 6.301, 9.614], [5.044, 4.603, 11.9], [0.083, 6.417, 8.061], [1.723, 9.886, 9.466], [8.781, 2.547, 8.022], [7.948, 8.703, 10.901], [2.45, 4.69, 12.066], [1.369, 9.786, 13.052], [2.796, 9.341, 12.34], [0.452, 0.403, 5.894], [7.814, 6.038, 17.208], [10.4, 6.648, 6.451], [6.131, 1.59, 6.575], [0.778, 5.221, 10.213], [8.674, 7.972, 15.667], [1.228, 3.154, 5.5], [0.94, 4.371, 11.574], [7.602, 1.926, 7.134], [0.953, 1.858, 6.461], [10.31, 7.691, 10.425], [5.069, 4.354, 5.943], [8.744, 5.804, 9.848], [5.136, 8.93, 10.678], [6.963, 2.662, 11.66], [2.431, 1.623, 7.07], [10.278, 2.245, 7.515], [0.308, 1.326, 11.587], [7.891, 1.587, 10.9], [3.51, 1.493, 8.262], [5.62, 2.829, 5.623], [5.017, 1.381, 7.728], [8.939, 5.509, 13.141], [6.556, 4.213, 11.477], [8.871, 6.285, 5.965], [3.734, 5.396, 11.36], [0.857, 0.291, 10.475], [7.275, 6.494, 6.306], [7.585, 4.996, 12.43], [9.368, 8.214, 11.651], [2.263, 4.556, 7.561], [8.531, 4.134, 7.89], [6.839, 0.44, 10.52], [10.399, 9.663, 6.827], [6.222, 5.468, 5.551], [3.064, 0.186, 9.072], [10.466, 9.118, 12.483], [7.186, 9.444, 6.887], [0.136, 3.282, 16.335], [4.047, 10.213, 24.691], [8.858, 5.219, 14.753], [9.332, 8.054, 20.653], [9.283, 2.567, 22.689], [7.543, 7.773, 24.645], [7.549, 10.216, 24.694], [5.794, 3.814, 24.273], [5.8, 2.698, 20.384], [7.546, 1.156, 23.168], [9.439, 9.198, 18.752], [7.522, 1.378, 21.022], [4.045, 2.52, 24.641], [9.71, 7.659, 17.293], [4.049, 6.401, 23.168], [9.296, 0.037, 22.88], [4.033, 6.723, 21.044], [4.044, 4.964, 24.699], [2.238, 6.468, 19.249], [2.289, 2.56, 22.688], [0.55, 4.96, 24.703], [9.291, 7.814, 22.688], [5.798, 0.038, 22.876], [7.497, 3.956, 20.759], [7.431, 10.276, 17.182], [3.983, 6.145, 17.418], [2.245, 2.77, 20.53], [7.628, 6.677, 21.058], [0.545, 1.412, 21.046], [5.799, 9.066, 24.266], [5.792, 2.564, 22.685], [4.143, 5.546, 19.335], [7.544, 4.965, 24.703], [9.195, 2.76, 20.509], [3.963, 3.909, 20.574], [0.54, 2.518, 24.644], [9.293, 3.815, 24.278], [5.81, 8.237, 20.639], [5.798, 5.285, 22.884], [10.487, 5.74, 17.19], [7.546, 6.404, 23.173], [2.03, 3.919, 18.537], [4.089, 1.34, 20.988], [2.3, 9.062, 24.266], [0.55, 6.398, 23.171], [7.741, 0.159, 19.146], [0.506, 6.63, 21.04], [2.305, 7.81, 22.681], [7.539, 2.522, 24.646], [4.053, 7.771, 24.639], [9.298, 5.288, 22.891], [2.266, 7.976, 20.598], [4.046, 1.152, 23.166], [0.524, 5.345, 19.256], [2.353, 9.342, 18.985], [7.64, 9.204, 20.656], [9.331, 6.702, 19.157], [0.555, 7.769, 24.638], [9.444, 1.311, 19.107], [2.298, 5.282, 22.881], [9.297, 9.067, 24.271], [6.017, 8.03, 17.137], [0.549, 9.184, 20.797], [0.548, 10.209, 24.697], [7.505, 5.46, 19.366], [0.573, 0.112, 19.315], [0.504, 3.902, 20.665], [2.294, 0.034, 22.877], [0.545, 1.15, 23.171], [2.296, 3.814, 24.274], [5.652, 6.069, 14.962], [5.799, 7.813, 22.681], [1.531, 9.597, 14.643], [5.82, 4.274, 18.846], [5.821, 9.934, 16.357], [5.835, 6.754, 19.31], [2.22, 3.365, 16.572], [2.412, 4.803, 15.289], [6.276, 8.997, 14.863], [6.93, 7.197, 15.834], [5.644, 1.33, 15.946], [3.807, 6.11, 15.637], [4.654, 1.804, 18.619], [6.972, 2.032, 18.742], [9.183, 4.388, 16.506], [3.288, 7.778, 15.349], [3.886, 0.111, 19.317], [0.825, 0.094, 17.229], [7.522, 3.432, 16.547], [3.98, 9.229, 20.8], [8.982, 7.081, 12.749], [9.191, 1.178, 11.787], [9.178, 4.156, 18.784], [2.232, 1.308, 19.16], [2.489, 1.754, 16.008], [5.721, 9.91, 19.218], [2.062, 9.536, 16.435], [1.104, 8.023, 16.93], [5.822, 2.722, 17.191], [3.927, 9.978, 17.112]]}, "structure_after_r2SCAN": {"cell_angstrom": [10.5, 10.5, 30.0], "elements": "O O O O O O Si O O O O Si O Si O O O O O O Si Si O O O Si O O Si Si O O Si O O O Si Si O O O Si O Si O Si O O O O O Si Si Si O O Si Si O Si O Si O Si O O O Si O O O Si O O O Hf O O O Hf Hf Hf O O O Hf Hf O O O O O O O O O O O Hf O O Hf O Hf O Hf O O Hf Hf O O Hf O O Hf Hf Hf O O O O O Hf Hf Hf O O O O O O Hf O O O Hf Hf O O Hf Hf O O O O Nb O Nb O O Nb O Nb O O Nb O Nb O O O O O O O O O Nb O Nb O", "tags": "1000110101101101010001000110101111010011010010111001100011011011001000101211222212112122121222211111122121122121211221122221211112122112111222121111111111111111111111111111", "positions_angstrom": [[10.291, 4.807, 12.652], [0.661, 9.747, 8.272], [6.392, 0.08, 6.008], [7.056, 6.276, 7.897], [0.679, 2.848, 11.19], [6.605, 4.483, 9.832], [3.548, 4.322, 8.519], [1.09, 0.893, 12.89], [1.014, 5.761, 5.65], [2.433, 8.524, 9.988], [4.094, 3.613, 16.562], [2.032, 4.522, 5.949], [3.749, 6.965, 11.744], [6.601, 9.396, 10.1], [0.21, 8.219, 6.154], [8.585, 2.13, 9.549], [8.786, 9.761, 6.997], [3.641, 5.366, 9.728], [6.623, 9.384, 8.422], [3.448, 2.837, 9.167], [7.683, 5.137, 8.828], [3.576, 8.478, 11.174], [4.848, 4.446, 7.55], [6.923, 8.059, 6.072], [3.56, 4.6, 5.297], [10.246, 6.314, 9.608], [5.028, 4.602, 11.874], [0.083, 6.417, 8.061], [1.716, 9.898, 9.464], [8.781, 2.547, 8.022], [7.905, 8.697, 10.889], [2.442, 4.675, 12.057], [1.325, 9.787, 13.012], [2.768, 9.343, 12.329], [0.452, 0.403, 5.894], [7.66, 6.015, 17.091], [10.4, 6.648, 6.451], [6.131, 1.59, 6.575], [0.772, 5.259, 10.232], [8.487, 7.93, 15.53], [1.228, 3.154, 5.5], [0.92, 4.387, 11.579], [7.602, 1.926, 7.134], [0.953, 1.858, 6.461], [10.269, 7.722, 10.381], [5.069, 4.354, 5.943], [8.74, 5.798, 9.85], [5.105, 8.926, 10.662], [6.94, 2.661, 11.644], [2.431, 1.623, 7.07], [10.278, 2.245, 7.515], [0.283, 1.341, 11.572], [7.869, 1.58, 10.893], [3.51, 1.493, 8.262], [5.62, 2.829, 5.623], [5.017, 1.381, 7.728], [8.906, 5.519, 13.096], [6.533, 4.206, 11.442], [8.871, 6.285, 5.965], [3.716, 5.395, 11.348], [0.844, 0.326, 10.447], [7.275, 6.494, 6.306], [7.573, 5.013, 12.349], [9.332, 8.225, 11.615], [2.263, 4.556, 7.561], [8.531, 4.134, 7.89], [6.812, 0.435, 10.521], [10.399, 9.663, 6.827], [6.222, 5.468, 5.551], [3.064, 0.186, 9.072], [10.422, 9.145, 12.426], [7.186, 9.444, 6.887], [-0.078, 3.21, 16.172], [3.866, 10.115, 24.548], [8.72, 5.215, 14.686], [9.149, 7.962, 20.519], [9.103, 2.468, 22.546], [7.363, 7.675, 24.502], [7.368, 10.117, 24.551], [5.614, 3.716, 24.13], [5.626, 2.592, 20.243], [7.365, 1.057, 23.026], [9.249, 9.096, 18.601], [7.335, 1.285, 20.872], [3.864, 2.422, 24.498], [9.48, 7.538, 17.167], [3.869, 6.302, 23.025], [9.116, -0.062, 22.737], [3.863, 6.627, 20.901], [3.863, 4.865, 24.556], [2.062, 6.34, 19.129], [2.109, 2.462, 22.545], [0.369, 4.862, 24.56], [9.111, 7.716, 22.545], [5.618, -0.061, 22.733], [7.318, 3.866, 20.616], [7.245, 10.201, 17.019], [3.791, 6.078, 17.299], [2.058, 2.664, 20.388], [7.436, 6.591, 20.916], [0.371, 1.306, 20.9], [5.618, 8.967, 24.123], [5.612, 2.465, 22.542], [3.974, 5.444, 19.202], [7.364, 4.867, 24.56], [9.005, 2.663, 20.371], [3.771, 3.803, 20.423], [0.359, 2.42, 24.501], [9.113, 3.717, 24.135], [5.638, 8.142, 20.5], [5.617, 5.186, 22.741], [10.317, 5.633, 17.081], [7.366, 6.305, 23.03], [1.808, 3.793, 18.406], [3.92, 1.232, 20.848], [2.119, 8.964, 24.123], [0.37, 6.299, 23.028], [7.563, 0.067, 18.987], [0.329, 6.534, 20.902], [2.125, 7.711, 22.538], [7.358, 2.424, 24.503], [3.873, 7.673, 24.496], [9.117, 5.19, 22.748], [2.087, 7.864, 20.456], [3.865, 1.053, 23.023], [0.344, 5.242, 19.132], [2.184, 9.21, 18.82], [7.464, 9.114, 20.508], [9.152, 6.589, 19.048], [0.374, 7.67, 24.495], [9.267, 1.207, 18.979], [2.117, 5.184, 22.738], [9.116, 8.968, 24.128], [5.834, 7.97, 16.997], [0.376, 9.079, 20.649], [0.367, 10.111, 24.554], [7.322, 5.376, 19.228], [0.391, 0.011, 19.18], [0.308, 3.798, 20.537], [2.114, -0.064, 22.734], [0.365, 1.052, 23.028], [2.115, 3.716, 24.131], [5.485, 5.981, 14.842], [5.618, 7.714, 22.538], [1.427, 9.543, 14.59], [5.642, 4.183, 18.708], [5.629, 9.866, 16.218], [5.657, 6.668, 19.163], [2.004, 3.338, 16.42], [2.233, 4.782, 15.151], [6.077, 8.911, 14.719], [6.745, 7.166, 15.667], [5.438, 1.258, 15.834], [3.643, 6.058, 15.516], [4.478, 1.724, 18.503], [6.796, 1.94, 18.59], [8.986, 4.304, 16.411], [3.153, 7.742, 15.269], [3.717, 0.003, 19.179], [0.682, 0.03, 17.106], [7.295, 3.396, 16.405], [3.795, 9.131, 20.659], [8.97, 7.087, 12.71], [9.168, 1.175, 11.781], [8.981, 4.049, 18.634], [2.068, 1.183, 19.041], [2.304, 1.761, 15.825], [5.548, 9.806, 19.074], [1.891, 9.395, 16.391], [0.88, 7.91, 16.832], [5.617, 2.665, 17.068], [3.755, 9.935, 17.027]]}, "run_times": ["melt and quench of 2 cells with the learned potential PET-MAD, 64 runs (172 atoms): 2,460 to 5,323 s each on 4 vCPUs (AMD EPYC, Intel Xeon).", "r²SCAN relaxation, 128 runs (172 atoms): 103 to 619 s each on 16 vCPUs (AMD EPYC, Intel Xeon).", "HSE06 single point, 4 runs (172 atoms): 422 to 573 s each on 16 vCPUs (AMD EPYC)."]}